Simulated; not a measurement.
{"formula": "LaY2Ni4Al2", "space_group": "C2/m", "property": "relaxed structure and formation energy", "method": {"name": "r²SCAN", "program": "dft", "known_error": "On alloys and other crystals with few anions or none in our tests, it missed measured formation enthalpies by 0.05 eV per atom and volumes by 1.5% on average. Its competing phases and elements may have used any of our builds. Put on one zero, their energies agreed within 0.13 meV per atom in nine of ten, but about one magnetic run in fifty ended in another state."}, "notes": ["A learned potential took the relaxation's first steps, and DFT finished it. No distortion of lower symmetry was looked for, except any that an order of spins or orbitals brings, so the crystal may be unstable against one.", "The hull is built from a list of measured and predicted phases of these elements, in the same method. Most of those were relaxed by a learned potential and then loosely by DFT, which in a few left the potential's cell as it was.", "In our tests the cohesive energies of 22 transition metals missed by 0.4 eV per atom on average, and a compound carries its elements' errors in proportion.", "The states at the Fermi level are averaged over about 0.1 eV.", "A label such as Ni1 counts that element's sites, in the structure's order.", "Our list of phases has no other structure of this formula, so none was compared."], "values": {"formation_energy_eV_per_atom": -0.517, "energy_above_hull_meV_per_atom": 0, "cohesive_energy_eV_per_atom": 4.74, "band_gap_eV": 0.0, "states_at_fermi_level_per_eV_per_atom": 0.67, "unenhanced_sommerfeld_coefficient_mJ_per_K2_per_mol_of_atoms": 1.59, "density_g_per_cm3": 6.01, "volume_Å3_per_atom": 18.58, "magnetic_order": "none", "dimensions_of_bonding": 3, "is_polar": false, "nearest_neighbours_Å": {"Ni–Al": 2.42, "La–Ni": 2.8, "Y–Ni": 2.81}, "neighbours": {"La": "8 Ni (2 at 2.80, 4 at 3.18 and 2 at 3.23 Å, the nearest two 180° apart), 6 Al (4 at 3.41 and 2 at 3.45 Å) and 4 Y at 3.81 Å", "Y": "6 Ni at 2.81 to 2.96 Å, 4 Al (1 at 3.16, 1 at 3.17 and 2 at 3.26 Å), 3 Y (1 at 3.35 and 2 at 3.56 Å) and 2 La at 3.81 Å", "Ni1": "2 Al at 2.52 Å, 2 Ni at 2.54 and 2.67 Å, 5 Y (1 at 2.91, 2 at 2.94 and 2 at 2.96 Å) and 1 La at 3.23 Å", "Ni2": "3 Al (2 at 2.42 and 1 at 2.49 Å), 3 Ni (2 at 2.55 and 1 at 2.67 Å), 3 La (1 at 2.80 and 2 at 3.18 Å) and 1 Y at 2.81 Å", "Al": "5 Ni (2 at 2.42, 1 at 2.49 and 2 at 2.52 Å), 4 Y (1 at 3.16, 1 at 3.17 and 2 at 3.26 Å) and 3 La (2 at 3.41 and 1 at 3.45 Å) [icosahedron]"}, "lowest_mixture_of_other_formulas": [{"formula": "Y3Ni6Al2", "space_group": "Im-3m", "share_of_atoms": 0.45, "formation_energy_eV_per_atom": -0.528, "structure_is_from": "the Materials Project"}, {"formula": "LaNiAl", "space_group": "C2/m", "share_of_atoms": 0.272, "formation_energy_eV_per_atom": -0.532, "structure_is_from": "OQMD"}, {"formula": "Y2Ni2Al", "space_group": "Immm", "share_of_atoms": 0.248, "formation_energy_eV_per_atom": -0.519, "structure_is_from": "the Materials Project"}, {"formula": "La7Ni3", "space_group": "P6_3mc", "share_of_atoms": 0.029, "formation_energy_eV_per_atom": -0.2, "structure_is_from": "the Materials Project"}], "energy_above_that_mixture_meV_per_atom": 0}, "structure": {"cell": {"a": 10.029, "b": 4.153, "c": 8.114, "beta": 98.19}, "sites": [["La", "2a", 0, 0, 0], ["Y", "4i", 0.374, 0, 0.6149], ["Ni", "4i", 0.0862, 0, 0.6307], ["Ni", "4i", 0.2603, 0, 0.9116], ["Al", "4i", 0.3205, 0, 0.2201]], "relaxed_in": "r²SCAN", "before_relaxation": {"source": "a calculated one from the Open Quantum Materials Database", "space_group": "C2/m", "cell": {"a": 10.009, "b": 4.154, "c": 8.167, "beta": 98.12}, "sites": [["La", "2a", 0, 0, 0], ["Y", "4i", 0.3731, 0, 0.6155], ["Ni", "4i", 0.0846, 0, 0.6307], ["Ni", "4i", 0.2622, 0, 0.9127], ["Al", "4i", 0.3208, 0, 0.2214]]}}, "notes_on_the_results": {"notes": ["The formation energy is relative to double hcp La, hcp Y (ferromagnetic in r²SCAN, unlike the real metal; the moments lower that metal by about 40 meV per Y atom), ferromagnetic fcc Ni and fcc Al.", "The relaxed crystal is itself among the listed phases, one from OQMD.", "No lower state came from starting with parallel or opposed spins."]}, "run_times": {"relaxation_and_ground_state": ["The learned potential PET-OMat, first guess at the structure, which DFT may not use (9 atoms): 11 s on 4 vCPUs (Intel Xeon).", "r²SCAN single point, 12 runs: from 9 s (9 atoms, 240 k-points, light settings) to 42 s (18 atoms, 120 k-points, spin-polarised, light settings) on 4 vCPUs, summing to 5.1 min.", "r²SCAN relaxation (9 atoms, 240 k-points, 6 steps): 31 s on 4 vCPUs (Intel Xeon 6975P-C).", "r²SCAN single point with band energies (9 atoms, 288 k-points, bands at 368 k-points): 3 s on one H100 GPU.", "Together these used 23 vCPU-minutes and 3 s of an H100."]}}